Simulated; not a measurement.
{"formula": "SrTaAsO6", "space_group": "P312", "property": "band gap under pressure", "method": {"name": "r²SCAN, from cells of slightly less and more volume with the shape and atoms relaxed, at 0 K", "program": "dft", "known_error": "In our tests of r²SCAN on nine mostly stiff crystals without moments, the gap's dE/d ln V was on average 1.0 eV from the measured one and its dE/dP 7 meV per GPa, though a soft crystal's error per GPa can be many times that."}, "notes": ["The slopes leave out spin–orbit coupling, which can change them.", "The remaining notes are on the crystal's structure and ground state.", "In a wide-gap oxide of Ti, V, Nb, Ta, Mo or W, the gap in r²SCAN is typically 0 to 15% below the measured edge of absorption, by our tests."], "structure": {"cell": {"a": 5.128, "c": 5.345}, "sites": [["Sr", "1a", 0, 0, 0], ["Ta", "1d", "1/3", "2/3", 0.5], ["As", "1f", "2/3", "1/3", 0.5], ["O", "6l", 0.3939, 0.0208, 0.3023]], "relaxed_in": "r²SCAN", "starting_structure": "a calculated one from the Alexandria database"}, "values": {"gap_slope_with_pressure_meV_per_GPa": 19.7, "gap_slope_with_log_volume_eV": -1.96, "least_direct_gap_slope_with_log_volume_eV": -1.13, "hydrostatic_bulk_modulus_GPa": 99.3}, "ground_state": {"method": "r²SCAN", "program": "dft", "energy_above_hull_meV_per_atom": 71, "band_gap_eV": 3.25, "band_gap_with_spin_orbit_eV": 3.24, "magnetic_order": "none"}, "notes_on_the_results": {"notes": ["With 2% less and more volume (steps of 0.02 in ln V), and the shape and atoms relaxed, the pressure changes by +2.08 and −1.89 GPa, which is a bulk modulus of 99.3 GPa. Each 1% of volume changes a by 0.16% and c by 0.69%.", "The r²SCAN gap changes by +38 meV when squeezed and by −40 meV when stretched, so dE/d ln V is −1.96 eV and dE/dP is 19.7 meV per GPa.", "The least direct gap changes by +21 meV when squeezed and by −24 meV when stretched, so its dE/d ln V is −1.13 eV and its dE/dP is 11.4 meV per GPa."]}, "run_times": {"this_property": ["r²SCAN relaxation in a fixed cell, 5 runs (9 atoms, 448 k-points): from 5 s (1 step) to 19 s (4 steps) on 16 vCPUs, summing to 60 s.", "r²SCAN single point with band energies, 3 runs (9 atoms, 81 k-points, bands at 34 k-points): 12 s each on 4 vCPUs (Intel Xeon), summing to 36 s.", "Together these used 18 vCPU-minutes."]}}